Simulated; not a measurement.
{"formula": "CuMnPdO4", "space_group": "Imma", "property": "magnetic ordering temperature, exchange couplings and magnons", "method": {"name": "r²SCAN linear response, with a classical Monte Carlo", "program": "The DFT code and UppASD 6.0.2"}, "notes": ["The spins are turned slightly, with all the electrons free to relax, and the energy is mapped on E = −Σ J e·e over pairs of unit vectors, so a positive J favours parallel spins.", "The magnons are from linear spin-wave theory without anisotropy.", "The response leaves out the U with which the crystal was relaxed.", "The Curie–Weiss temperature is much rougher than an ordering temperature, and can have the wrong sign where couplings compete.", "A coupling's neighbours are the number of such pairs that an atom of its first site has, on average.", "With the same couplings, quantum spins S would have mean-field and Curie–Weiss temperatures (S + 1)/S times as large as these classical ones.", "The remaining notes are on the crystal's structure and ground state.", "In our tests on oxides, the gap in r²SCAN with a U missed measured ones by 0.5 eV on average, and was about as often too wide as too narrow.", "r²SCAN+U can choose the wrong magnetic order, or give one to a crystal that really has none."], "caution": "Some of these results are doubtful; see the notes after them.", "values": {"neel_temperature_K": 73, "mean_field_temperature_K": 166, "curie_weiss_temperature_K": -137, "model_keeps_the_order": true, "magnon_bandwidth_meV": 26, "fastest_magnon_speed_km_per_s": 9.0, "slowest_magnon_speed_km_per_s": 1.6, "mean_spins_with_what_they_induce_μB": {"Mn": 3.96}, "chief_couplings": [{"pair": "Mn–Mn", "distance_Å": 2.9, "neighbours": 2, "spins": "opposed", "J_meV": -18.0}, {"pair": "Mn–Mn", "distance_Å": 5.35, "neighbours": 4, "spins": "opposed", "J_meV": -1.1}, {"pair": "Mn–Mn", "distance_Å": 5.8, "neighbours": 2, "spins": "parallel", "J_meV": 0.43}, {"pair": "Mn–Mn", "distance_Å": 6.09, "neighbours": 4, "spins": "parallel", "J_meV": 1.4}, {"pair": "Mn–Mn", "distance_Å": 6.09, "neighbours": 4, "spins": "parallel", "J_meV": -0.6}, {"pair": "Mn–Mn", "distance_Å": 6.69, "neighbours": 4, "spins": "opposed", "J_meV": 0.38}]}, "structure": {"cell": {"a": 5.797, "b": 6.034, "c": 8.843}, "sites": [["Cu", "4e", 0, 0.25, 0.641], ["Mn", "4c", 0.25, 0.25, 0.25], ["Pd", "4a", 0, 0, 0], ["O", "8h", 0, 0.0328, 0.2295], ["O", "8i", 0.2329, 0.25, 1.0012]], "relaxed_in": "r²SCAN+U (U = 3 eV on Cu and 1.7 eV on Mn)", "starting_structure": "a calculated one from the Alexandria database"}, "ground_state": {"method": "r²SCAN+U", "program": "dft", "energy_above_hull_meV_per_atom": 103, "magnetic_order": "antiferromagnetic"}, "notes_on_the_results": {"notes": ["In this calculation it has a gap of only 0.09 eV. That is judged on a k-mesh, between whose points so narrow a gap may close.", "All of one atom's couplings add up to: Mn +43.0 meV. In such a sum each counts as positive where it favours this order. The model fades them out between 7 and 14 Å, and each sum is of the faded ones, though the chief couplings are given whole. In the model, parallel spins lie 39 meV per spin above this order, with the structure held.", "In the model this order is stable against every small turn, so no spiral, canting or other order lies lower.", "The response is on a k-mesh of 216 points, with a smearing of 0.05 eV. The DFT code warned that this smearing is too wide for a gap on that mesh, so the couplings may be far from those at 0 K. The DFT code warned that this mesh is coarse for partly filled bands, so the couplings may be far off.", "For Cr, Mn, Fe and Ni, r²SCAN's couplings are usually too strong (judging by Alaei et al., arXiv:2504.15764). Classical spins order too low, which partly hides that in the temperature."]}, "run_times": {"this_property": ["r²SCAN single point (14 atoms, 5×5×5 k-mesh, spin-polarised, light settings): 27 s on 4 vCPUs (AMD EPYC).", "r²SCAN single point with exchange couplings (14 atoms, 6×6×6 k-mesh, spin-polarised): 2.0 min on 16 vCPUs (Intel Xeon).", "UppASD, classical Heisenberg Monte Carlo temperature scan with the model's ground state and spin waves (2 spins and 154 couplings per cell, supercells of some thousands of spins): 2.1 min on 2 vCPUs (AMD EPYC).", "Together these used 38 vCPU-minutes."]}}